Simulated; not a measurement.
{"material": "amorphous Ta₇₀Si₁₂Zr₁₂Ti₆ oxide", "family": "optical oxide films and glasses", "design": {"base": "Ta", "second": "Si", "second_percent": 12, "third": "Ti", "third_percent": 6, "fourth": "Zr", "fourth_percent": 12}, "nominal_atomic_percent": {"O": 70.15, "Si": 3.58, "Ta": 20.9, "Ti": 1.79, "Zr": 3.58}, "method": "One cell of this glass, which learned potentials quenched from the melt and DFT then relaxed. One cell's values scatter about the glass's. Springs kept the hot anions from pairing. So fast a quench leaves more disorder than a real glass has, and the composition may really crystallise or unmix. VASP then calculated the cells in r²SCAN+rVV10 at one k-point, without spin. A cell counts as relaxed if no force is over 0.15 eV/Å. A learned potential proposes how the ions follow a strain or a field, and directions in which it slides are pinned. That can leave one cell's modulus a fifth too high. The moduli are Voigt's averages, an upper bound. Neighbours are counted within 1.32 times the cation's usual distance to its three nearest anions, and their means are over the cations. The mean bond length averages each kind of bond's median. The formation energy is from the elements' crystals and molecules, whose runs had their own cutoff and k-meshes, with no correction. The electrons' responses are plain r²SCAN's. The spectrum is of independent electrons on a finer mesh, with the empty bands raised by HSE06's shift. Tauc's line is fitted where α is 30,000 to 200,000 per cm, and no gap is given where it ends well below the cells' lowest transitions. The index is at 633 nm, from ε∞ in a finite field, with that spectrum's dispersion.", "check_against_measurements": {"summary": "Against measurements on dense films and bulk glasses of oxides and oxynitrides, this method's mean error, and its root-mean-square error in a change, were: density 1% low and 5% (45 cases); Young's modulus 18% low and 21% (29 cases); index 1% high and 3% (34 cases); dielectric constant κ 3% low and 37% (76 cases); Tauc gap 13% low and 23% (31 cases, and 1 with no value). Over amorphous materials of all sorts, they were 1% high and 2% for 50 bond lengths, and 1% high and 13% for 53 coordination numbers. No formation energy or thermal conductivity was compared.", "properties": {"density": {"bar": "met", "least_change_taken_as_resolved": "12%"}, "Young's modulus": {"bar": "missed, with an error in a change of 21% (23% among films), against a bar of 11% and 64% for predicting no change", "least_change_taken_as_resolved": "26%"}, "refractive index": {"bar": "missed, with an error in a change of 4.1% among films, against a bar of 3.5% and 19% for predicting no change", "least_change_taken_as_resolved": "7%"}, "dielectric constant κ": {"bar": "missed, with an error in a change of 37% (45% among films), against a bar of 15% and 90% for predicting no change", "least_change_taken_as_resolved": "57%"}, "Tauc gap": {"bar": "missed, with an error in a change of 23%, against a bar of 9% and 39% for predicting no change", "least_change_taken_as_resolved": "26%"}, "mean bond length": {"bar": "missed, with an error in a change of 2.7% among films, against a bar of 2% and 22% for predicting no change", "least_change_taken_as_resolved": "4%"}, "mean coordination number": {"bar": "missed, with an error in a change of 13% (15% among films), against a bar of 10% and 69% for predicting no change", "least_change_taken_as_resolved": "17%"}}}, "atoms_in_the_cell": {"O": 73, "Si": 4, "Ta": 22, "Ti": 2, "Zr": 3}, "density_g_per_cm3": 6.195, "youngs_modulus_gpa": 85.414, "mean_coordination": 5.355, "mean_bond_length_angstrom": 1.929, "formation_energy_ev_per_atom": -3.064, "static_dielectric_constant": 14.897, "refractive_index": 1.995, "tauc_gap_ev": 4.854, "bulk_modulus_gpa": 66.719, "shear_modulus_gpa": 33.193, "electronic_dielectric_constant": 3.831, "hse06_gap_between_levels_at_gamma_ev": 4.665, "failures": [], "structure_from_the_learned_potential": {"cubic_cell_side_angstrom": 11.497, "positions_angstrom": {"O": [[2.339, 1.147, 7.336], [7.92, 1.317, 11.191], [8.67, 6.741, 0.309], [8.689, 5.369, 5.031], [0.174, 8.993, 1.31], [0.663, 8.306, 3.85], [9.758, 11.045, 10.981], [2.337, 9.63, 9.529], [10.102, 1.548, 1.246], [11.081, 9.003, 6.773], [9.317, 3.559, 6.871], [6.146, 7.27, 11.059], [1.756, 5.92, 2.274], [9.273, 10.958, 5.54], [0.197, 2.27, 8.749], [10.913, 4.113, 10.858], [0.955, 3.117, 6.284], [4.703, 11.124, 9.423], [10.253, 10.478, 3.243], [8.855, 7.259, 7.112], [2.199, 0.926, 9.889], [4.243, 5.078, 1.949], [8.181, 11.355, 1.793], [7.065, 10.024, 8.616], [5.276, 10.072, 6.94], [5.726, 2.955, 0.385], [2.444, 4.44, 11.072], [6.994, 11.362, 4.593], [4.878, 4.994, 10.611], [4.337, 9.832, 0.228], [10.702, 6.757, 2.019], [6.043, 8.587, 2.007], [8.851, 3.004, 9.267], [7.637, 9.523, 11.028], [2.316, 11.418, 0.826], [9.839, 8.548, 9.288], [0.367, 11.232, 8.239], [10.084, 5.61, 8.819], [8.707, 8.65, 2.037], [10.587, 3.559, 4.483], [3.239, 2.448, 1.5], [3.456, 4.801, 6.963], [0.93, 7.488, 9.057], [2.405, 9.332, 6.215], [6.469, 4.099, 6.538], [4.304, 7.403, 6.666], [9.092, 1.723, 3.688], [1.922, 4.734, 4.685], [3.149, 7.205, 4.294], [7.203, 1.346, 7.123], [1.05, 4.778, 8.564], [0.31, 0.297, 5.567], [2.111, 10.761, 3.613], [8.395, 4.266, 0.211], [0.837, 1.766, 2.947], [6.018, 6.017, 8.185], [4.453, 9.307, 4.209], [6.253, 6.817, 5.282], [2.824, 8.589, 2.179], [1.48, 6.852, 6.77], [2.485, 7.256, 11.362], [6.437, 3.226, 9.173], [3.015, 1.641, 4.344], [4.414, 11.448, 2.455], [11.03, 5.45, 6.286], [7.207, 8.968, 5.69], [9.217, 10.984, 7.969], [3.234, 6.463, 9.074], [4.729, 8.524, 8.984], [0.195, 6.401, 11.358], [4.639, 4.89, 4.626], [10.455, 4.169, 1.943], [9.533, 7.965, 4.421]], "Si": [[9.906, 4.464, 5.615], [1.241, 1.044, 8.594], [5.426, 9.941, 8.587], [9.046, 0.526, 0.586]], "Ta": [[1.592, 4.954, 6.572], [10.08, 5.504, 0.654], [2.297, 9.058, 4.364], [5.115, 6.578, 9.667], [10.453, 8.666, 2.818], [2.663, 0.854, 2.455], [4.455, 9.605, 2.068], [8.898, 10.019, 9.61], [4.045, 3.917, 0.56], [1.651, 5.893, 10.115], [1.299, 7.462, 1.295], [8.216, 7.202, 5.446], [1.677, 1.539, 5.633], [7.44, 8.148, 0.711], [10.647, 2.55, 2.834], [5.149, 5.499, 6.333], [8.609, 11.452, 3.682], [7.556, 3.041, 7.642], [7.32, 3.047, 10.874], [10.599, 3.832, 9.092], [3.124, 10.882, 10.556], [3.147, 5.557, 3.565]], "Ti": [[10.813, 10.724, 6.803], [5.326, 8.614, 5.661]], "Zr": [[7.522, 10.873, 6.554], [2.605, 8.21, 7.949], [10.867, 7.189, 7.743]]}}, "structure_relaxed_by_dft": {"cubic_cell_side_angstrom": 11.471, "positions_angstrom": {"O": [[2.271, 1.163, 7.232], [7.949, 1.341, 11.203], [8.684, 6.738, 0.283], [8.594, 5.344, 5.043], [0.137, 8.96, 1.296], [0.694, 8.234, 3.796], [9.787, 11.042, 10.924], [2.333, 9.63, 9.491], [10.179, 1.499, 1.277], [11.057, 8.984, 6.726], [9.287, 3.581, 6.923], [6.138, 7.266, 11.019], [1.758, 5.87, 2.253], [9.23, 10.959, 5.519], [0.164, 2.269, 8.7], [10.862, 4.088, 10.813], [0.896, 3.113, 6.236], [4.703, 11.13, 9.402], [10.242, 10.44, 3.256], [8.806, 7.229, 7.124], [2.201, 0.96, 9.818], [4.307, 5.146, 1.907], [8.21, 11.293, 1.76], [7.052, 10.0, 8.6], [5.243, 10.063, 6.928], [5.691, 2.911, 0.424], [2.444, 4.423, 11.03], [6.942, 11.312, 4.56], [4.912, 4.975, 10.583], [4.324, 9.829, 0.208], [10.672, 6.716, 2.035], [6.013, 8.554, 1.998], [8.771, 3.075, 9.287], [7.656, 9.512, 11.021], [2.352, 11.457, 0.838], [9.844, 8.527, 9.255], [0.344, 11.204, 8.228], [10.078, 5.636, 8.827], [8.655, 8.595, 2.095], [10.488, 3.549, 4.497], [3.205, 2.537, 1.595], [3.435, 4.777, 6.931], [0.94, 7.472, 9.032], [2.423, 9.3, 6.191], [6.425, 4.069, 6.515], [4.289, 7.373, 6.672], [9.039, 1.713, 3.653], [1.935, 4.711, 4.647], [3.19, 7.18, 4.277], [7.174, 1.336, 7.106], [1.047, 4.762, 8.522], [0.302, 0.252, 5.545], [2.123, 10.737, 3.59], [8.371, 4.248, 0.293], [0.877, 1.782, 3.196], [6.035, 5.995, 8.14], [4.436, 9.316, 4.186], [6.195, 6.807, 5.249], [2.825, 8.564, 2.165], [1.466, 6.838, 6.741], [2.464, 7.229, 11.339], [6.359, 3.155, 9.181], [3.123, 1.598, 4.367], [4.464, 11.461, 2.436], [10.978, 5.452, 6.26], [7.162, 8.94, 5.691], [9.178, 10.973, 7.934], [3.237, 6.427, 9.058], [4.724, 8.509, 8.971], [0.191, 6.36, 11.344], [4.632, 4.833, 4.595], [10.517, 4.126, 1.94], [9.543, 7.925, 4.467]], "Si": [[9.827, 4.465, 5.628], [1.229, 1.055, 8.522], [5.414, 9.93, 8.575], [9.092, 0.521, 0.586]], "Ta": [[1.564, 4.935, 6.523], [10.061, 5.457, 0.657], [2.31, 9.029, 4.335], [5.12, 6.565, 9.618], [10.417, 8.626, 2.835], [2.745, 0.881, 2.492], [4.451, 9.59, 2.046], [8.9, 10.0, 9.579], [4.046, 3.936, 0.557], [1.638, 5.878, 10.078], [1.277, 7.436, 1.312], [8.172, 7.195, 5.451], [1.629, 1.557, 5.498], [7.432, 8.116, 0.706], [10.641, 2.527, 2.873], [5.121, 5.472, 6.303], [8.573, 11.406, 3.662], [7.49, 3.034, 7.659], [7.292, 3.045, 10.883], [10.554, 3.837, 9.029], [3.112, 10.896, 10.517], [3.175, 5.535, 3.519]], "Ti": [[10.775, 10.711, 6.78], [5.282, 8.589, 5.647]], "Zr": [[7.476, 10.869, 6.534], [2.597, 8.193, 7.929], [10.838, 7.19, 7.703]]}}, "run_times": ["melt and quench on the learned potential PET-MAD-S 1.6 (with VASP's single points, to correct its pressure), 6 runs (97 to 104 atoms): 3,702 to 4,556 s each on 4 vCPUs (Intel Xeon).", "r²SCAN+rVV10 relaxation in VASP, 6 runs (97 to 104 atoms): 360 to 1,018 s each on 16 vCPUs (AMD EPYC, Intel Xeon).", "r²SCAN response to a field in VASP, 4 runs (97 to 104 atoms): 1,756 to 3,947 s each on 16 vCPUs (AMD EPYC, Intel Xeon).", "r²SCAN+rVV10 force constants in VASP, 4 runs (97 to 104 atoms): 629 to 714 s each on 16 vCPUs (AMD EPYC, Intel Xeon).", "r²SCAN+rVV10 elastic constants in VASP, 6 runs (97 to 104 atoms): 946 to 1,666 s each on 16 vCPUs (AMD EPYC, Intel Xeon).", "HSE06 levels in VASP, 4 runs (97 to 104 atoms): 217 to 333 s each on 16 vCPUs (AMD EPYC, Intel Xeon).", "r²SCAN optical spectrum in VASP, 4 runs (97 to 104 atoms): 917 to 960 s each on 16 vCPUs (AMD EPYC, Intel Xeon).", "r²SCAN response to a field in VASP (again, by damped steps, as the Born charges had missed their sum rule), 2 runs (101 to 104 atoms): 3,770 to 6,180 s each on 16 vCPUs (AMD EPYC)."]}